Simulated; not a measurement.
{"formula": "Ca4Al2Si2O11", "space_group": "C2", "property": "point defect", "of": {"defect": "N on O's site", "site": ["O", "4c", 0.0163, 0.7931, 0.7535]}, "method": {"name": "DD-RSH-CAM supercell at one k-point, with the atoms held where r²SCAN left them after a search in PBEsol, and corrected for its size", "program": "VASP 6.6.1, with our DFT code for the band gap and the permittivities, and pydefect 0.10.1 for the correction", "known_error": "Four deep acceptors' levels were 0.4 to 1.2 eV deeper than measured."}, "notes": ["Each charge's spin was chosen at a k-point that splits degenerate levels, and in PBEsol unless another came close there, so a higher one may be the true one. Only the nearest neighbours are listed, so longer bonds may be left out.", "The remaining notes are on the crystal's structure and ground state.", "The gap in r²SCAN is typically 20 to 30% too narrow, by our tests."], "caution": "Some of these results are doubtful; see the notes after them.", "values": {"host_band_gap_eV": 8.38, "stable_charges": [1, 0, -1], "transition_levels": [{"charges": "+1/0", "above_valence_band_eV": 1.87, "below_conduction_band_eV": 6.51}, {"charges": "0/-1", "above_valence_band_eV": 3.06, "below_conduction_band_eV": 5.32}]}, "structure": {"cell": {"a": 9.146, "b": 5.206, "c": 9.125, "beta": 109.52}, "sites": [["Ca", "2a", 0, 0, 0], ["Ca", "2b", 0, 0.5685, 0.5], ["Ca", "4c", 0.2382, 0.5061, 0.2215], ["Al", "4c", 0.1277, 0.507, 0.8793], ["Si", "4c", 0.1095, 0.0157, 0.3389], ["O", "2a", 0, 0.5334, 0], ["O", "4c", 0.0163, 0.7931, 0.7535], ["O", "4c", 0.0203, 0.2893, 0.2812], ["O", "4c", 0.1662, 0.9541, 0.5193], ["O", "4c", 0.2249, 0.2251, 0.9906], ["O", "4c", 0.2483, 0.9957, 0.2622]], "relaxed_in": "r²SCAN", "starting_structure": "a calculated one from the Materials Cloud three-dimensional crystals database, as copied in the data set Massive Atomic Diversity"}, "ground_state": {"method": "r²SCAN", "program": "our DFT code", "energy_above_hull_meV_per_atom": 34, "magnetic_order": "none"}, "notes_on_the_results": {"notes": ["Charges from +1 to −1 were calculated, in a supercell of 76 atoms whose images lie 10.4 Å apart. There, at one mean-value k-point, away from Γ, VASP relaxed 13 defect structures with PBEsol, and then, with r²SCAN, the best at each charge that the defect held. A relaxation stops, often at its first step in the second functional, once it is predicted to gain under 4 meV more in the first or 8 meV in the second, and that gain is counted. One that runs out of steps may have up to 50 meV left. The size correction (after Kumagai and Oba) uses a static permittivity of 11.6 to 19.1 by axis. Of three sites it is on the one that is lowest at a charge of −1, by 0.64 and 1.09 eV in PBEsol. Its other charges were started only there, and on another site its levels may differ. Of the six sites that O has, only three were calculated.", "VASP then ran DD-RSH-CAM on three of the defect's structures and on the perfect cell, with the atoms held. Those are the states that were stable in r²SCAN or might become so, and the hybrid hasn't tested any other charge. The valence-band top is the perfect cell's highest level, moved by r²SCAN's step from its k-point to the true top, and the gap of 8.4 eV is DD-RSH-CAM's by our DFT code. DD-RSH-CAM's share of exact exchange falls from 100% at short range to 31% at long range, which is the inverse of the crystal's electronic permittivity, and is half way between at 0.3 Å.", "As the Fermi level rises through the gap, the defect's charge goes from +1 to 0, then −1. (+1/0) lies 1.87 eV above the valence-band top and 6.51 eV below the conduction-band bottom. (0/−1) lies 3.06 eV above the valence-band top and 5.32 eV below the conduction-band bottom.", "Counting from the valence-band top, the study from r²SCAN's energies, in HSE06's gap of 6.6 eV, has (+1/0) at 0.90 eV; (0/−1) at 1.81 eV. That puts (+1/0) 5.67 eV and (0/−1) 4.76 eV below HSE06's conduction-band bottom.", "At a charge of −1, it has 1 Si at 1.65 Å, 1 Al at 1.89 Å and 3 Ca at 2.45 to 2.48 Å, where O had 1 Si at 1.65 Å, 1 Al at 1.95 Å and 3 Ca at 2.45 to 2.55 Å. At a charge of 0, with one unpaired electron and 76% of the atoms' spin on one N, it has 1 Si at 1.72 Å, 1 Al at 1.95 Å and 3 Ca at 2.55 to 2.58 Å, where O had 1 Si at 1.65 Å, 1 Al at 1.95 Å and 3 Ca at 2.45 to 2.55 Å. At a charge of +1, with two unpaired electrons and 68% of the atoms' spin on one N, it has 1 Si at 1.76 Å, 1 Al at 1.96 Å and 2 Ca at 2.64 Å, where O had 1 Si at 1.65 Å, 1 Al at 1.95 Å and 2 Ca at 2.45 to 2.54 Å.", "At a charge of +1, DD-RSH-CAM leaves a force of 2.2 eV/Å, net of any in the perfect cell, on an atom, so that state might gain up to some tenths of an eV by relaxing.", "In the study in r²SCAN, the last hole at a charge of +1 is bound hardly more deeply, if at all, than one that traps itself in the perfect crystal, which gains 0.83 eV with its self-interaction avoided. So it may belong or pass to the host, and that charge may not be stable. In our tests on nine oxides of Zn, Cd or main-group metals, DD-RSH-CAM's gap was always wider than the measured one, by 0.7 eV on average. So this gap may be too wide, and levels may lie nearer one edge or both than is given."]}, "run_times": {"this_property": ["Our DFT code, r²SCAN DFPT permittivity and Born charges with their ground state (19 atoms, 64 k-points, further k-points of its own for the field's response): 18 s on 16 vCPUs (AMD EPYC).", "Our DFT code, RPA@r²SCAN dielectric matrix at one q-point with its ground state (19 atoms, 3 k-points, 854 empty bands, 150 eV screening cutoff): 18 s on 16 vCPUs (AMD EPYC).", "Our DFT code, DD-RSH-CAM single point (19 atoms, 24 k-points): 47 s on 16 vCPUs (AMD EPYC).", "Our DFT code, DD-RSH-CAM's screened stand-in single point with band energies (19 atoms, 24 k-points, bands at 1 k-point): 66 s on 16 vCPUs (AMD EPYC).", "Our DFT code, r²SCAN single point (19 atoms, 64 k-points): 16 s on 4 vCPUs (AMD EPYC).", "Our DFT code, HSE06 single point with band energies (19 atoms, 24 k-points, bands at 1 k-point): 52 s on 16 vCPUs (AMD EPYC).", "Our DFT code, r²SCAN single point with band energies (19 atoms, 98 k-points, bands at 4 k-points): 20 s on 4 vCPUs (AMD EPYC).", "Our DFT code, r²SCAN DFPT Γ-point phonons, permittivity and Born charges with their ground state (19 atoms, 64 k-points, further k-points of its own for the field's response): 36 s on 16 vCPUs (AMD EPYC).", "pydefect, finite-size charge corrections, 14 runs: 2 to 5 s each on 4 vCPUs, summing to 41 s.", "Its runs, timed or not, include those on the perfect crystal, and the semilocal search for the defect's structures."]}}